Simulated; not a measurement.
{"formula": "LaAu3Ga2", "space_group": "C2/m", "property": "Mössbauer parameters", "of": {"nucleus": "197Au"}, "method": {"name": "r²SCAN", "program": "dft", "known_error": "Those of linear gold(I) were 11 to 38% too small, and those of square-planar gold(III) up to 1.9 mm/s off, most of all where the measured one is near zero."}, "notes": ["Spin–orbit coupling is left out, which can move the gradients at and beside Au. In our tests it moved some heavy elements' by next to nothing, and Bi's in Bi₂Se₃ by over half.", "Where the asymmetry is near 1, the signs and Vzz's axis say little.", "The line was fitted to shifts from −1.47 to +2.45 mm/s, so one outside that range may be further off."], "values": {"sites": {"Au1": {"isomer_shift_mm_per_s": null, "quadrupole_splitting_mm_per_s": 0.32, "Vzz_1e21_V_per_m2": 3.02, "asymmetry": 0.27, "Vzz_axis": "towards a neighbouring Ga"}, "Au2": {"isomer_shift_mm_per_s": null, "quadrupole_splitting_mm_per_s": 1.09, "Vzz_1e21_V_per_m2": 9.67, "asymmetry": 0.63, "Vzz_axis": "along b"}, "Au3": {"isomer_shift_mm_per_s": null, "quadrupole_splitting_mm_per_s": -2.24, "Vzz_1e21_V_per_m2": -18.5, "asymmetry": 0.96, "Vzz_axis": "towards a neighbouring Ga"}}}, "structure": {"cell": {"a": 16.885, "b": 4.419, "c": 7.496, "beta": 117.17}, "sites": [["La", "4i", 0.1507, 0, 0.2218], ["Au", "4i", 0.0349, 0, 0.7081], ["Au", "4i", 0.3193, 0, 0.0634], ["Au", "4i", 0.3792, 0, 0.4929], ["Ga", "4i", 0.191, 0, 0.7063], ["Ga", "4i", 0.4878, 0, 0.1518]], "relaxed_in": "r²SCAN", "starting_structure": "a calculated one from the Alexandria database"}, "ground_state": {"method": "r²SCAN", "program": "dft", "energy_above_hull_meV_per_atom": 58, "magnetic_order": "none"}, "notes_on_the_results": {"notes": ["The parameters are for atoms at rest. Velocities are for the γ ray of 77.3 keV. The splitting has the sign of eQVzz, for the ground level's tabulated quadrupole moment Q of +547 mb (Stone, IAEA, INDC(NDS)-0833, 2021). A site's number counts its element's sites in the structure's order.", "At Au1 the isomer shift comes out as +3.19 mm/s.", "At Au2 the isomer shift comes out as +3.15 mm/s.", "At Au3 the isomer shift comes out as +3.71 mm/s.", "By Löwdin's projections in the DFT code, Au1's d orbitals hold 9.64 electrons, and dxy + dx²−y² − (dxz + dyz)/2 − dz² is +0.01, with z along the axis of Vzz; Au2's d orbitals hold 9.62 electrons, and dxy + dx²−y² − (dxz + dyz)/2 − dz² is −0.04, with z along the axis of Vzz; Au3's d orbitals hold 9.61 electrons, and dxy + dx²−y² − (dxz + dyz)/2 − dz² is +0.04, with z along the axis of Vzz. These counts move charge from anions to cations, so they compare only between sites with like neighbours, and to about 0.03 electron. A positive imbalance makes Vzz more positive, but uneven p orbitals, which aren't counted, often outweigh it.", "The isomer shift is against a source in Pt, from the density at the nucleus by a straight line that is fitted to the measured shifts of 12 sites. It misses those by nearly a fifth of their range, so the shift isn't given as a value.", "The remaining notes are on the crystal's structure and ground state.", "Another structure of this formula, one from Alexandria in space group C2/m too but with its atoms arranged differently, lies 45 meV per atom below the crystal."]}, "run_times": {"this_property": ["r²SCAN single point with electric field gradients (12 atoms, 972 k-points): 76 s on 16 vCPUs (Intel Xeon).", "r²SCAN single point with electric field gradients on a coarser k-mesh as a check (12 atoms, 384 k-points): 2.5 min on 4 vCPUs (Intel Xeon).", "r²SCAN single point (12 atoms, 384 k-points): 39 s on 16 vCPUs (Intel Xeon).", "Together these used 41 vCPU-minutes."]}}